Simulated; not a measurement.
{"formula": "SrPbMo2O8", "space_group": "I-4m2", "property": "relaxed structure and formation energy", "method": {"name": "r²SCAN", "program": "dft", "known_error": "On oxides and halides in our tests, it missed measured formation enthalpies by 0.07 eV per atom and volumes by 1% on average. Its competing phases and elements may have used any of our builds. Put on one zero, their energies agreed within 0.13 meV per atom in nine of ten, but about one magnetic run in fifty ended in another state."}, "notes": ["A learned potential took the relaxation's first steps, and DFT finished it. No distortion of lower symmetry was looked for, except any that an order of spins or orbitals brings, so the crystal may be unstable against one.", "The values with spin–orbit coupling rest on a further run, with no atom moved. All the others leave it out. In our tests on four compounds of Pb, formation energies lay 0.12 eV per atom below measured enthalpies on average without the coupling, and 0.03 below with it.", "The hull is built from a list of measured and predicted phases of these elements, in the same method. Most of those were relaxed by a learned potential and then loosely by DFT, which in a few left the potential's cell as it was.", "In our tests the cohesive energies of 22 transition metals missed by 0.4 eV per atom on average, and a compound carries its elements' errors in proportion.", "Without spin–orbit coupling, which lowers free atoms of Tl, Pb, Bi and Po, the cohesive energy is too high.", "A label such as Mo1 counts that element's sites, in the structure's order.", "The formation energy is relative to fcc Sr (ferromagnetic in r²SCAN, unlike the real metal; the moments lower that metal by about 8 meV per Sr atom), fcc Pb, bcc Mo and O₂ molecules.", "Our list of phases has no other structure of this formula, so none was compared.", "In a wide-gap oxide of Ti, V, Nb, Ta, Mo or W, the gap in r²SCAN is typically 0 to 15% below the measured edge of absorption, by our tests."], "structure": {"cell": {"a": 7.701, "c": 6.863}, "sites": [["Sr", "2a", 0, 0, 0], ["Pb", "2c", 0, 0.5, 0.25], ["Mo", "2b", 0, 0, 0.5], ["Mo", "2d", 0, 0.5, 0.75], ["O", "8i", 0.18, 0, 0.6599], ["O", "8i", 0.3184, 0, 0.0921]], "relaxed_in": "r²SCAN", "before_relaxation": {"source": "a calculated one from the Alexandria database", "space_group": "I-4m2", "cell": {"a": 7.814, "c": 6.943}, "sites": [["Sr", "2a", 0, 0, 0], ["Pb", "2c", 0, 0.5, 0.25], ["Mo", "2b", 0, 0, 0.5], ["Mo", "2d", 0, 0.5, 0.75], ["O", "8i", 0.1804, 0, 0.6609], ["O", "8i", 0.3179, 0, 0.0912]]}}, "values": {"formation_energy_eV_per_atom": -2.332, "energy_above_hull_meV_per_atom": 41, "cohesive_energy_eV_per_atom": 5.55, "band_gap_eV": 3.96, "gap_is_direct": false, "least_direct_gap_eV": 4.17, "density_g_per_cm3": 5.02, "volume_Å3_per_atom": 16.96, "magnetic_order": "none", "formation_energy_with_spin_orbit_eV_per_atom": -2.3, "band_gap_with_spin_orbit_eV": 3.88, "least_direct_gap_with_spin_orbit_eV": 3.99, "dimensions_of_bonding": 3, "is_polar": false, "nearest_neighbours_Å": {"Mo–O": 1.77, "Sr–O": 2.53, "Pb–O": 2.54}, "neighbours": {"Sr": "8 O (4 at 2.53 and 4 at 2.71 Å) [distorted SrO₈ triangular dodecahedron]", "Pb": "8 O (4 at 2.54 and 4 at 2.73 Å) [distorted PbO₈ triangular dodecahedron]", "Mo1": "4 O at 1.77 Å [MoO₄ tetrahedron, angles 103 to 113°]", "Mo2": "4 O at 1.77 Å [MoO₄ tetrahedron, angles 104 to 112°]", "O1": "1 Mo at 1.77 Å, 1 Pb at 2.54 Å and 1 Sr at 2.71 Å", "O2": "1 Mo at 1.77 Å, 1 Sr at 2.53 Å and 1 Pb at 2.73 Å"}, "shortest_distances_of_other_pairs_Å": {"Sr–Mo": 3.43, "Pb–Mo": 3.43}, "lowest_mixture_of_other_formulas": [{"formula": "PbMoO4", "space_group": "I4_1/a", "share_of_atoms": 0.5, "formation_energy_eV_per_atom": -1.974, "structure_is_from": "the Materials Project"}, {"formula": "SrMoO4", "space_group": "I4_1/a", "share_of_atoms": 0.5, "formation_energy_eV_per_atom": -2.772, "structure_is_from": "the Materials Project"}], "energy_above_that_mixture_meV_per_atom": 41}, "notes_on_the_results": {"notes": ["Through its 8 O, Sr shares edges with 4 Pb and 2 Mo, and corners with 4 Mo. Through its 8 O, Pb shares edges with 4 Sr and 2 Mo, and corners with 4 Mo. Through its 4 O, Mo1 shares edges with 2 Sr, and corners with 4 Pb. Through its 4 O, Mo2 shares edges with 2 Pb, and corners with 4 Sr.", "No moments survive from a start with parallel spins.", "The band gap is indirect, from the zone-boundary point k = (1, 0, 0) to Γ. The least direct gap lies at a point near k = (0.01, 0.01, 0.64). Here k is in the reciprocal axes of the conventional cell."]}, "run_times": {"relaxation_and_ground_state": ["The learned potential PET-MAD, first guess at the structure, which DFT may not use (12 atoms): 13 s on 4 vCPUs (AMD EPYC).", "r²SCAN single point, 3 runs (12 atoms): from 3 s (3×3×3 k-mesh) to 14 s (45 k-points, spin-polarised) on 4 vCPUs, summing to 26 s.", "r²SCAN relaxation (12 atoms, 45 k-points, 4 steps): 9 s on 4 vCPUs (AMD EPYC).", "r²SCAN single point with band energies, 4 runs (12 atoms, 45 k-points): from 6 s to 11 s (both of those: bands at 15 k-points) on 4 vCPUs, summing to 31 s.", "r²SCAN+SOC single point with band energies (12 atoms, 3×3×3 k-mesh, bands at 11 k-points): 11 s on 16 vCPUs (Intel Xeon).", "Together these used 8.2 vCPU-minutes."]}}